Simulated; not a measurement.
{"formula": "Ca2Pd3Bi", "space_group": "R-3m", "property": "orbital make-up of the electronic states", "method": {"name": "r²SCAN, with Löwdin's projections of the states", "program": "our DFT code", "known_error": "In our tests on 61 crystals, our DFT code and VASP agreed within 0.05 eV on a centre and 1 point on a share nine times in ten, but another choice of orbitals often changes a share by 10 to 60% of itself, and typically moves a centre by 0.1 eV, or by 0.3 for an early metal's d and 0.7 for a metal's p."}, "notes": ["Our DFT code projects the states on free atoms' orbitals, made orthogonal by Löwdin's method, and our own script averages over energy, so counts and shares are approximate.", "A shell's centre is the mean energy of the middle 80% of its filled states, over all its element's atoms, and its marks are the means around their 10% and 90% points. Its count includes its share of the bonds, so a formally empty shell has one too.", "Energies are from the Fermi level, and states are counted down to −12 eV, or −17 for Bi 6s and Bi 6p. A shell may have gaps between its marks, so its centre is a mean and needn't be a level. Weight in a distant band can pull a mark far out, and the centre too.", "Densities of states are of both spins, and are converged to about 5%, except beside narrow peaks and in dips. Those at the Fermi level are averaged over about 0.1 eV, so beside a steep edge they take in its tail.", "The rest of the states lies in shells that aren't named, such as most elements' outer s, or in no orbital, as between the atoms. Most metals' empty p shells aren't projected on, so their neighbours' counts and shares take in part of that weight.", "The empty d shell of Ca is projected on for the shares, and not for the counts.", "The d shell of Ca is wide enough to take in part of the neighbours' states, so its weight at the Fermi level can be too high.", "These states are calculated without spin–orbit coupling, which would split Bi 6p."], "structure": {"cell": {"a": 5.691, "c": 13.555}, "sites": [["Ca", "6c", 0, 0, 0.3774], ["Pd", "9d", 0.5, 0, 0.5], ["Bi", "3a", 0, 0, 0]], "relaxed_in": "r²SCAN", "starting_structure": "a calculated one from the Alexandria database"}, "values": {"filled_shells": {"Pd 4d": {"electrons_per_atom": 9.5, "centre_eV": -2.96, "lower_mark_eV": -4.3, "upper_mark_eV": -1.7}, "Bi 6s": {"electrons_per_atom": 1.7, "centre_eV": -11.71, "lower_mark_eV": -12.2, "upper_mark_eV": -5.2}, "Bi 6p": {"electrons_per_atom": 3.8, "centre_eV": -3.74, "lower_mark_eV": -5.5, "upper_mark_eV": -1.0}}, "states_at_the_fermi_level_per_eV_per_atom": 0.38, "mean_states_per_eV_per_atom_in_ranges_from_the_fermi_level": {"−1.5 to 0 eV": 0.44, "−0.3 to 0 eV": 0.39, "0 to 0.3 eV": 0.42, "0 to 1.5 eV": 0.49}, "shares_at_the_fermi_level_percent": {"Ca 3d": 25, "Pd 4d": 24, "Bi 6p": 12, "Bi 6s": 5, "the rest": 34}, "states_at_the_fermi_level_per_eV_per_atom_of_its_element": {"Ca 3d": 0.29, "Pd 4d": 0.18, "Bi 6s": 0.1, "Bi 6p": 0.27}}, "ground_state": {"method": "r²SCAN", "program": "our DFT code", "energy_above_hull_meV_per_atom": 85, "magnetic_order": "none"}, "notes_on_the_results": {"notes": ["Within 1.5 eV of the Fermi level the density of states, per eV and atom and averaged over about 0.1 eV, is highest (0.64) at the lower end of that range. Within 1.5 eV of the Fermi level it is lowest (0.36) at −0.55 eV."]}, "run_times": {"this_property": ["Our DFT code, r²SCAN single point with density of states, 2 runs (6 atoms, 8×8×8 k-mesh, 14×14×14 k-mesh for the density of states): 20 to 23 s each on 16 vCPUs (Intel Xeon).", "Of these, the runs added for the analysis of the shells (methods run: r²SCAN) used 6.1 vCPU-minutes.", "Of these, the runs added for the analysis of the Fermi level (methods run: r²SCAN) used 5.3 vCPU-minutes.", "A calculation may also rest on runs that weren't added for it."]}}